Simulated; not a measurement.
{"formula": "GaGeSb", "space_group": "P-3m1", "property": "surface energy and work function", "of": {"face": "(1 0 -1 0)", "termination": "half a plane of Ga, with GeSb at 1.22 Å beneath it as cut"}, "method": {"name": "r²SCAN+rVV10 on a slab", "program": "dft", "known_error": "In our r²SCAN tests, work functions were 0.2 eV too low on average and up to 0.7 (37 faces of 16 crystals), and five elements' mean surface energies within 21% of measurement; compounds' are untested."}, "notes": ["The surface stress is rough: in our test on one face of a metal, it went from 0.8 to 1.9 N/m with the mesh and the thickness.", "The cut leaves half of one plane on each side, and a face that ends in a whole plane can have very different values.", "The cut breaks 4.6 Ga–Sb (2.62 Å), 2.3 Ga–Ga (2.44 Å) and 2.3 Ge–Ge (2.54 Å) bonds per nm², for the two new faces together.", "The slab is bare and stoichiometric. A learned potential (PET-OMat) chose its cut and starting positions, from which r²SCAN+rVV10 relaxed it. A reconstruction may have been missed, and no other thickness was tried.", "The values leave out spin–orbit coupling."], "caution": "Some of these results are doubtful; see the notes after them.", "structure": {"cell": {"a": 4.217, "c": 10.378}, "sites": [["Ga", "2c", 0, 0, 0.1177], ["Ge", "2d", "1/3", "2/3", 0.465], ["Sb", "2d", "1/3", "2/3", 0.2107]], "relaxed_in": "r²SCAN+rVV10", "starting_structure": "a calculated one from the Alexandria database", "slab": {"atoms": 24, "thickness_A": 14.6, "surface_cell": {"a": 4.22, "b": 10.38, "gamma": 90.0}}}, "values": {"surface_energy_J_per_m2": 0.94, "work_function_eV": 4.49, "tensile_surface_stress_averaged_over_directions_N_per_m": 1.6, "outer_atoms_move_out_from_slab_middle_A": {"Ga": -1.11}}, "ground_state": {"method": "r²SCAN+rVV10", "program": "dft", "energy_above_hull_meV_per_atom": 83, "magnetic_order": "none"}, "notes_on_the_results": {"notes": ["Relaxing moves Ga atoms by up to 1.5 Å, so the values are of a face that has rearranged, and may no longer end as it was cut.", "Another cut of this face gives 0.88 J/m², as the mean of its two sides."]}, "run_times": {"this_property": ["The learned potential PET-OMat, first guess at the structure, which DFT may not use (6 atoms): 11 s on 4 vCPUs (AMD EPYC).", "The learned potential PET-OMat, screening and relaxations of candidate slabs, 3 runs (at most 112 atoms): from 36 s (1 face) to 4.1 min (14 faces) on 16 vCPUs (AMD EPYC), summing to 5.5 min.", "r²SCAN+rVV10 relaxation in a fixed cell, 4 runs (cell with vacuum): from 48 s (24 atoms, 36 k-points, 7 steps) to 5.5 min (48 atoms, 20 k-points, 13 steps) on 16 vCPUs (AMD EPYC), summing to 8.3 min.", "r²SCAN+rVV10 single point, 8 runs: from 20 s (6 atoms, 1,235 k-points) to 3.0 min (48 atoms, 42 k-points, cell with vacuum) on 16 vCPUs (AMD EPYC), summing to 7.2 min.", "Together these used 5.6 vCPU-hours.", "These runs were for 4 cuts of its faces together."]}}